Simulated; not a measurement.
{"material": "amorphous SiO₂/largely crystalline HfO₂ with an oxide layer of 75% Ra and 25% Y", "family": "dipole layers between amorphous silica and largely crystalline hafnia", "design": {"dopant": "Ra", "codopant": "Y", "share": 25}, "added_cations_1e14_per_cm2": {"Ra": 5.44, "Y": 1.81}, "method": "Learned potentials made this structure. NEP89 quenched the two films, and PET-MAD relaxed them, and then, with every mass set to 25 u, melted the middle of the stack at 5000 K, held it at 3200 K for 4.5 ps, cooled it to 1400 K in 9 ps and then to 100 K, and relaxed it. r²SCAN at 500 eV (PAW, Γ point, dipole correction) then relaxed it for up to 12 steps, towards 0.12 eV/Å. Atoms tagged 0 stayed where the potentials put them, and those tagged 2 moved as one body. The undoped stacks' and crystalline oxides' values were calculated beforehand in the DFT code, with the same PAW files. A threshold shift is the vacuum step of a blank, which is the same stack with a layer of HfO₂, less this stack's.", "check_against_measurements": "This method missed its check: for six elements, differences between mean shifts were 0.32 V off, where 0.25 was allowed and predicting no change gives 0.44. That supports a large change's direction, and not its size. The other quantities are unchecked. No measured shift was compared for Ra. Measured with Y alone, in other stacks: −0.14 V for 0.1 nm of its oxide, and −0.22 V for 0.7 nm (Zheng et al., IEEE Transactions on Electron Devices, 2022).", "limits": "There is no silicon channel, gate metal or fixed charge, and the layer was put at the interface by hand. The potentials have no explicit long-range electrostatics. PET-MAD's energies favour large dipoles more than r²SCAN's do, so it probably exaggerates differences between layers. The slab's free faces can set its gap. The melt's height is fixed by an assumed volume for each oxide, which the added thickness mostly repeats.", "note": "This is one small glass. Its step scatters from glass to glass by 0.6 to 1.2 V, depending on the layer, so only the mean of many is a prediction. A state's shares are as the DFT code divides it among the atoms, and another division would give other shares.", "zero_of_the_shifts": "The blank only adds HfO₂ to HfO₂, which should shift nothing, yet its vacuum step lies 0.26 ± 0.05 V from that of the stack with no layer, for an unknown cause. So the zero of these shifts is unsure by about that much, and those from the blank were mostly more negative than the measured ones.", "threshold_shift_of_all_cells_V": {"mean": -0.952, "standard_error": 0.089, "cells": 128, "mean_from_the_stack_with_no_layer": -0.687}, "r2SCAN": {"vacuum_step_hafnia_less_silica_eV": -0.235, "slab_gap_eV": 4.236, "highest_filled_state_shares": {"O": 0.94, "Si": 0.0, "Hf": 0.03, "Y": 0.01, "Ra": 0.02}, "lowest_empty_state_shares": {"O": 0.47, "Si": 0.01, "Hf": 0.5, "Y": 0.0, "Ra": 0.01}, "threshold_shift_V": -1.183, "largest_force_left_eV_per_angstrom": 0.093, "dopants": {"Ra": {"effective_coordination_number": 5.84, "oxygen_bond_angstrom": 2.78, "share_of_its_oxygens_on_Si": 0.42, "share_of_its_oxygens_on_Hf": 0.65}, "Y": {"effective_coordination_number": 6.48, "oxygen_bond_angstrom": 2.352, "share_of_its_oxygens_on_Si": 0.23, "share_of_its_oxygens_on_Hf": 0.85}}, "Si_O_Si_bridges": 44, "oxygens_on_one_Si": 8, "O_O_bonds": 0}, "structure_from_the_learned_potentials": {"cell_angstrom": [10.5, 10.5, 30.0], "elements": "O O O O O O Si O O O O O Si Si O O Si O O Si O O Si Si O O O Si O Si Si O O O O O Si O O O Si O O Si Si Si O Si Si Si Si Si O O Si Si O O O O O Si O O Si O O O O O O O Hf O Hf Hf O Hf Hf Hf O Hf O O O O O O O Hf Hf O Hf Hf O O O O Hf O O O Hf O O O O Hf O O O O O Hf O O O Hf Hf Hf O Hf O O O Hf Hf O O O O O O O O O O Hf Hf O O O Hf O Y O O Ra O O O Ra O Ra O Ra Y Ra Ra O O", "tags": "11011101000011110100001111110101011001101010001011111001111110011000000121112121222212212121211121221121211211122111211112222122112212222121112211111111111111111", "positions_angstrom": [[7.554, 1.275, 11.513], [3.49, 10.306, 13.476], [5.738, 10.232, 6.344], [6.625, 7.379, 13.56], [8.319, 6.256, 16.217], [4.39, 2.608, 9.704], [6.43, 6.566, 7.573], [9.625, 8.191, 14.165], [1.25, 0.537, 7.458], [0.655, 1.933, 5.337], [3.642, 8.702, 6.783], [6.142, 5.999, 9.094], [5.275, 6.803, 14.27], [4.974, 6.54, 9.995], [10.042, 1.36, 9.157], [8.783, 2.172, 13.656], [0.728, 7.141, 7.974], [2.092, 1.68, 9.65], [9.621, 7.134, 5.427], [8.644, 1.46, 8.312], [10.139, 5.967, 7.731], [3.02, 0.403, 5.664], [4.589, 3.711, 10.864], [8.288, 0.812, 12.88], [4.191, 5.217, 10.438], [7.345, 0.002, 13.867], [0.311, 8.141, 11.857], [7.45, 5.137, 15.446], [0.461, 9.756, 5.232], [6.598, 8.178, 12.166], [0.999, 1.764, 8.494], [3.562, 3.674, 12.153], [2.16, 6.698, 7.321], [1.144, 7.292, 9.595], [8.627, 3.674, 11.505], [4.944, 6.432, 6.858], [1.363, 0.512, 5.841], [7.716, 2.49, 9.219], [9.65, 10.42, 12.618], [7.773, 0.113, 8.086], [3.65, 1.181, 9.557], [8.379, 9.39, 5.915], [2.603, 4.631, 14.297], [7.14, 9.61, 6.972], [4.124, 10.233, 6.722], [3.674, 7.267, 7.493], [6.555, 9.439, 16.131], [10.28, 2.947, 6.322], [1.606, 7.465, 11.16], [9.551, 8.745, 12.688], [3.845, 9.673, 12.045], [7.498, 2.745, 10.796], [7.344, 3.926, 16.483], [0.056, 8.493, 7.378], [9.87, 8.713, 5.925], [3.082, 5.146, 12.861], [2.895, 8.466, 11.477], [5.475, 9.382, 12.406], [6.139, 3.526, 11.237], [0.924, 1.995, 15.72], [0.061, 4.055, 13.231], [9.252, 5.818, 6.375], [8.962, 2.128, 6.86], [5.775, 7.365, 11.081], [9.034, 3.716, 13.082], [9.746, 4.379, 5.731], [3.961, 7.389, 9.088], [6.796, 8.162, 7.636], [7.65, 5.815, 6.78], [4.055, 0.388, 8.215], [0.745, 3.134, 7.637], [3.904, 0.291, 10.866], [4.997, 6.683, 23.238], [3.394, 8.295, 19.082], [5.149, 0.273, 19.387], [2.21, 9.802, 18.095], [4.997, 2.799, 24.711], [6.781, 8.157, 20.552], [3.247, 4.095, 24.341], [0.735, 2.522, 17.548], [1.497, 2.8, 24.714], [6.748, 9.346, 24.339], [10.247, 0.316, 22.953], [6.747, 2.845, 22.757], [1.12, 1.574, 21.084], [5.0, 8.051, 24.709], [4.997, 10.492, 24.763], [1.075, 9.415, 20.074], [3.245, 2.844, 22.756], [5.478, 10.118, 14.619], [3.247, 9.346, 24.339], [9.944, 6.873, 18.862], [6.745, 4.095, 24.341], [10.181, 3.361, 20.827], [6.729, 1.472, 19.003], [8.504, 4.292, 20.526], [3.247, 0.317, 22.949], [0.422, 0.409, 18.069], [8.495, 6.682, 23.239], [10.251, 8.096, 22.753], [6.391, 9.289, 18.884], [8.647, 1.626, 21.141], [10.248, 9.343, 24.34], [8.9, 9.42, 20.175], [3.248, 5.568, 22.952], [4.131, 10.294, 17.548], [1.479, 8.412, 17.017], [1.497, 6.681, 23.237], [3.955, 4.266, 20.024], [8.42, 7.01, 21.184], [6.529, 4.09, 19.062], [8.498, 8.05, 24.71], [8.497, 10.492, 24.768], [6.964, 2.752, 20.516], [2.542, 2.57, 18.362], [5.219, 6.835, 21.031], [10.248, 2.843, 22.759], [10.168, 0.469, 20.018], [10.164, 7.83, 20.581], [2.961, 2.626, 20.424], [0.001, 4.375, 17.4], [4.998, 1.432, 23.238], [3.248, 8.095, 22.754], [1.497, 5.241, 24.764], [4.997, 5.241, 24.766], [5.286, 5.571, 19.424], [1.497, 1.432, 23.241], [8.498, 2.801, 24.714], [5.408, 1.421, 15.284], [5.042, 1.877, 20.955], [8.494, 5.241, 24.767], [6.746, 5.568, 22.951], [6.878, 6.837, 18.903], [6.751, 8.096, 22.754], [1.497, 8.05, 24.708], [6.75, 0.32, 22.951], [1.498, 10.491, 24.766], [3.059, 8.957, 20.889], [10.246, 4.095, 24.343], [5.068, 9.495, 21.003], [4.462, 6.037, 17.712], [1.57, 7.144, 21.108], [8.499, 1.433, 23.242], [10.245, 5.568, 22.953], [8.467, 5.212, 18.368], [2.005, 6.063, 11.964], [9.822, 2.334, 19.081], [1.925, 5.973, 18.672], [5.882, 5.598, 15.188], [8.119, 4.718, 14.002], [8.133, 8.515, 11.828], [4.211, 3.472, 16.262], [3.129, 0.395, 19.94], [1.476, 1.758, 13.295], [1.427, 4.09, 20.474], [7.73, 1.444, 16.545], [5.207, 8.179, 17.356], [0.419, 5.874, 14.972], [9.248, 8.685, 16.7], [4.601, 8.01, 15.082], [4.352, 6.134, 13.122]]}, "structure_after_r2SCAN": {"cell_angstrom": [10.5, 10.5, 30.0], "elements": "O O O O O O Si O O O O O Si Si O O Si O O Si O O Si Si O O O Si O Si Si O O O O O Si O O O Si O O Si Si Si O Si Si Si Si Si O O Si Si O O O O O Si O O Si O O O O O O O Hf O Hf Hf O Hf Hf Hf O Hf O O O O O O O Hf Hf O Hf Hf O O O O Hf O O O Hf O O O O Hf O O O O O Hf O O O Hf Hf Hf O Hf O O O Hf Hf O O O O O O O O O O Hf Hf O O O Hf O Y O O Ra O O O Ra O Ra O Ra Y Ra Ra O O", "tags": "11011101000011110100001111110101011001101010001011111001111110011000000121112121222212212121211121221121211211122111211112222122112212222121112211111111111111111", "positions_angstrom": [[7.279, 1.17, 11.606], [3.162, 10.218, 13.431], [5.738, 10.232, 6.344], [6.213, 7.324, 13.744], [7.817, 6.024, 16.258], [4.413, 2.463, 9.766], [6.43, 6.566, 7.573], [9.333, 8.028, 14.226], [1.25, 0.537, 7.458], [0.655, 1.933, 5.337], [3.642, 8.702, 6.783], [6.142, 5.999, 9.094], [4.824, 6.681, 14.334], [4.902, 6.428, 9.976], [10.044, 1.342, 9.13], [8.441, 2.0, 13.831], [0.728, 7.141, 7.974], [2.077, 1.696, 9.64], [9.621, 7.134, 5.427], [8.644, 1.46, 8.312], [10.139, 5.967, 7.731], [3.02, 0.403, 5.664], [4.481, 3.652, 10.86], [7.943, 0.668, 13.018], [4.079, 5.083, 10.227], [6.943, -0.133, 13.968], [0.016, 8.037, 11.858], [6.909, 4.931, 15.508], [0.461, 9.756, 5.232], [6.309, 8.02, 12.297], [0.999, 1.764, 8.494], [3.371, 3.639, 12.064], [2.16, 6.698, 7.321], [1.024, 7.277, 9.586], [8.494, 3.488, 11.67], [4.944, 6.432, 6.858], [1.363, 0.512, 5.841], [7.706, 2.414, 9.299], [9.31, 10.283, 12.743], [7.773, 0.113, 8.086], [3.599, 1.101, 9.584], [8.379, 9.39, 5.915], [2.262, 4.492, 14.219], [7.14, 9.61, 6.972], [4.124, 10.233, 6.722], [3.674, 7.267, 7.493], [5.922, 9.244, 16.274], [10.28, 2.947, 6.322], [1.338, 7.374, 11.194], [9.274, 8.611, 12.765], [3.568, 9.555, 12.041], [7.367, 2.639, 10.88], [6.73, 3.756, 16.584], [0.056, 8.493, 7.378], [9.87, 8.713, 5.925], [2.782, 5.039, 12.826], [2.624, 8.35, 11.498], [5.164, 9.211, 12.396], [6.036, 3.525, 11.255], [0.924, 2.023, 15.945], [-0.384, 4.009, 13.624], [9.252, 5.818, 6.375], [8.962, 2.128, 6.86], [5.611, 7.106, 11.203], [8.649, 3.572, 13.307], [9.746, 4.379, 5.731], [3.961, 7.389, 9.088], [6.796, 8.162, 7.636], [7.65, 5.815, 6.78], [4.055, 0.388, 8.215], [0.745, 3.134, 7.637], [3.713, 0.108, 10.817], [4.134, 6.536, 23.374], [2.58, 8.108, 19.225], [4.304, 0.091, 19.523], [1.441, 9.57, 18.168], [4.133, 2.652, 24.847], [5.915, 7.978, 20.682], [2.383, 3.948, 24.477], [0.159, 2.378, 17.662], [0.634, 2.652, 24.849], [5.885, 9.199, 24.475], [9.384, 0.169, 23.089], [5.883, 2.698, 22.893], [0.272, 1.393, 21.22], [4.136, 7.904, 24.845], [4.133, 10.344, 24.899], [0.25, 9.248, 20.142], [2.382, 2.697, 22.892], [5.037, 9.961, 14.662], [2.384, 9.198, 24.475], [9.134, 6.682, 19.013], [5.881, 3.948, 24.477], [9.353, 3.172, 20.944], [5.885, 1.294, 19.138], [7.694, 4.125, 20.617], [2.384, 0.17, 23.085], [-0.302, 0.264, 18.086], [7.632, 6.534, 23.375], [9.387, 7.948, 22.888], [5.512, 9.09, 19.031], [7.814, 1.475, 21.249], [9.384, 9.196, 24.476], [8.105, 9.288, 20.202], [2.385, 5.42, 23.088], [3.344, 10.076, 17.654], [0.78, 8.161, 17.08], [0.633, 6.534, 23.373], [3.261, 4.151, 20.387], [7.571, 6.89, 21.33], [5.724, 3.899, 19.128], [7.634, 7.903, 24.846], [7.633, 10.345, 24.904], [6.114, 2.59, 20.618], [1.856, 2.623, 18.608], [4.396, 6.67, 21.146], [9.384, 2.696, 22.895], [9.39, 0.316, 20.068], [9.315, 7.684, 20.687], [2.181, 2.539, 20.632], [-0.671, 4.174, 17.532], [4.135, 1.285, 23.374], [2.385, 7.947, 22.89], [0.633, 5.094, 24.9], [4.133, 5.094, 24.902], [4.518, 5.398, 19.517], [0.634, 1.284, 23.376], [7.635, 2.653, 24.85], [4.859, 1.216, 15.349], [4.214, 1.686, 21.115], [7.63, 5.094, 24.903], [5.882, 5.42, 23.087], [6.095, 6.655, 19.02], [5.887, 7.949, 22.889], [0.633, 7.902, 24.844], [5.886, 0.172, 23.087], [0.634, 10.343, 24.902], [2.201, 8.794, 21.002], [9.383, 3.948, 24.479], [4.21, 9.339, 21.157], [3.676, 5.851, 17.812], [0.708, 7.022, 21.267], [7.636, 1.285, 23.378], [9.381, 5.42, 23.089], [7.732, 5.015, 18.42], [1.715, 5.921, 11.89], [9.08, 2.165, 19.162], [1.166, 5.745, 18.884], [5.354, 5.462, 15.268], [7.501, 4.461, 14.054], [7.839, 8.339, 11.953], [3.647, 3.299, 16.394], [2.29, 0.227, 20.03], [1.177, 1.811, 13.459], [0.62, 3.936, 20.757], [7.112, 1.273, 16.762], [4.44, 8.01, 17.429], [0.164, 5.924, 15.217], [8.498, 8.437, 16.829], [4.032, 7.841, 15.107], [4.02, 6.062, 13.074]]}, "run_times": ["melt and quench of 2 cells with the learned potential PET-MAD, 64 runs (161 atoms): 4,298 to 8,013 s each on 4 vCPUs (AMD EPYC).", "r²SCAN relaxation, 128 runs (161 atoms): 317 to 2,439 s each on 16 vCPUs (AMD EPYC, Intel Xeon).", "HSE06 single point, 4 runs (161 atoms): 705 to 939 s each on 16 vCPUs (AMD EPYC, Intel Xeon)."]}